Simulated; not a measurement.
{"formula": "Y2Fe5Al5", "space_group": "Pmmm", "property": "altermagnetism and spin splitting", "method": {"name": "r²SCAN", "program": "dft", "known_error": "Its classing of a given order agreed with a second analysis for all 137 antiferromagnets in our tests, so it is as sure as the calculated order and structure."}, "notes": ["The remaining notes are on the crystal's structure and ground state.", "r²SCAN puts the magnetic metals Cr, Fe and Co too low in energy beside many of their compounds, so one that has been made can seem unstable, most of all where that element is among its competing phases.", "r²SCAN can give a metal moments that are too large, or that the real one lacks, and can choose the wrong order."], "structure": {"cell": {"a": 4.137, "b": 5.176, "c": 9.102}, "sites": [["Y", "1a", 0, 0, 0], ["Y", "1g", 0, 0.5, 0.5], ["Fe", "1d", 0.5, 0, 0.5], ["Fe", "4v", 0.5, 0.247, 0.2569], ["Al", "1f", 0.5, 0.5, 0], ["Al", "2q", 0, 0, 0.3315], ["Al", "2r", 0, 0.5, 0.1825]], "relaxed_in": "r²SCAN", "starting_structure": "a calculated one from the Alexandria database"}, "values": {"is_altermagnet": false, "largest_spin_moment_within_a_sphere_μB": 2.66}, "ground_state": {"method": "r²SCAN", "program": "dft", "energy_above_hull_meV_per_atom": 86, "magnetic_order": "antiferromagnetic"}, "notes_on_the_results": {"notes": ["In the calculated order, spins are parallel out to 2.62 Å, and opposed in all of the Fe1–Fe1 pairs at 4.14 Å and in all of the Fe2–Fe2 pairs at 4.14 Å. An element's sites are numbered as they come in the structure. The real crystal's pattern can be another.", "It isn't an altermagnet, since a translation takes one spin's atoms to the other's, which makes the two spins' bands the same at every k-point. None of the orders that were searched is one."]}}